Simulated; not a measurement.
{"formula": "C16H13ClO2S", "space_group": "P-1", "property": "point defect", "of": {"defect": "O vacancy", "site": ["O", "2i", 0.3088, 0.6839, 0.301]}, "method": {"name": "DD-RSH-CAM supercell at one k-point, with the atoms held where r²SCAN+rVV10 left them after a search in PBEsol, and corrected for its size", "program": "VASP 6.6.1, with our DFT code for the band gap and the permittivities, and pydefect 0.10.1 for the correction", "known_error": "Seven anion vacancies' levels were 0.2 eV from measured ones on average."}, "notes": ["In our tests on nine oxides of Zn, Cd or main-group metals, DD-RSH-CAM's gap was always wider than the measured one, by 0.7 eV on average. So this gap may be too wide, and levels may lie nearer one edge or both than is given.", "The remaining notes are on the crystal's structure and ground state.", "In a crystal of molecules, the gap in r²SCAN+rVV10 was typically 35 to 45% narrower than by G₀W₀ in our tests."], "caution": "Some of these results are doubtful; see the notes after them.", "values": {"host_band_gap_eV": 4.71, "stable_charges": [0], "transition_levels": []}, "structure": {"cell": {"a": 8.394, "b": 7.443, "c": 10.994, "alpha": 90, "beta": 96.54, "gamma": 109.34}, "sites": [["C", "2i", -0.0142, 0.245, 0.4682], ["C", "2i", 0.0031, 0.2308, 0.2455], ["C", "2i", 0.0694, 0.8421, 0.8712], ["C", "2i", 0.0867, 0.8325, 0.6537], ["C", "2i", 0.0817, 0.7493, 0.4241], ["C", "2i", 0.0581, 0.3408, 0.6684], ["C", "2i", 0.0757, 0.3859, 0.7936], ["C", "2i", 0.2325, 0.9773, 0.8923], ["C", "2i", 0.248, 0.9718, 0.6743], ["C", "2i", 0.2031, 0.3881, 0.6072], ["C", "2i", 0.2395, 0.4768, 0.8498], ["C", "2i", 0.3101, 0.0487, 1.0197], ["C", "2i", 0.3203, 0.0416, 0.7919], ["C", "2i", 0.3195, 0.0395, 0.3364], ["C", "2i", 0.3662, 0.4789, 0.663], ["C", "2i", 0.3831, 0.5239, 0.7875], ["H", "2i", 0.0332, 0.644, 0.1562], ["H", "2i", -0.0005, 0.2113, 0.0514], ["H", "2i", 0.1266, 0.3418, 0.2593], ["H", "2i", 0.2388, 0.128, 0.0599], ["H", "2i", 0.2201, 1.0181, 0.2597], ["H", "2i", 0.3171, 0.0296, 0.5978], ["H", "2i", 0.3056, 0.1362, 0.4057], ["H", "2i", 0.4415, 0.1421, 1.0218], ["H", "2i", 0.3077, 0.9294, 0.0784], ["H", "2i", 0.4453, 0.1497, 0.8048], ["H", "2i", 0.4457, 0.0936, 0.3066], ["H", "2i", 0.4922, 0.4082, 0.1628], ["H", "2i", 0.5232, 0.4914, 0.3855], ["O", "2i", 0.1598, 0.3288, 0.4867], ["O", "2i", 0.3088, 0.6839, 0.301], ["S", "2i", 0.2987, 0.8122, 0.4026], ["Cl", "2i", 0.268, 0.5378, 1.006]], "relaxed_in": "r²SCAN+rVV10", "starting_structure": "a measured one from the Crystallography Open Database"}, "ground_state": {"method": "r²SCAN+rVV10", "program": "our DFT code", "energy_above_hull_meV_per_atom": 219, "magnetic_order": "none"}, "notes_on_the_results": {"notes": ["Charges from +2 to −2 were calculated, in a supercell of 132 atoms whose images lie 9.2 Å apart. There, at one mean-value k-point, away from Γ, VASP relaxed eight defect structures with PBEsol, and then, with r²SCAN+rVV10, the best at each charge that the defect held. A relaxation stops, often at its first step in the second functional, once it is predicted to gain under 4 meV more in the first or 8 meV in the second, and that gain is counted. One that runs out of steps may have up to 50 meV left. The size correction (after Kumagai and Oba) uses a static permittivity of 2.6 to 4.7 by axis. Of two sites it is on the one that is lowest at a charge of 0, by 2.89 eV in PBEsol. Its other charges were started only there, and on another site its levels may differ.", "VASP then ran DD-RSH-CAM on one of the defect's structures and on the perfect cell, with the atoms held. Those are the states that were stable in r²SCAN or might become so, and the hybrid hasn't tested any other charge. The valence-band top is the perfect cell's highest level, moved by r²SCAN's step from its k-point to the true top, and the gap of 4.7 eV is DD-RSH-CAM's by our DFT code. DD-RSH-CAM's share of exact exchange falls from 100% at short range to 31% at long range, which is the inverse of the crystal's electronic permittivity, and is half way between at 0.4 Å.", "The defect is neutral at every Fermi level, with no level found in the gap. No positive state was found to be stable in the gap. No negative state was found to be stable in the gap.", "Counting from the valence-band top, the study from r²SCAN+rVV10's energies, in HSE06's gap of 3.5 eV, has no level in the gap.", "At a charge of 0, its nearest S (at first 1.50 Å away) moves about 0.05 Å inwards.", "At a charge of 0, DD-RSH-CAM leaves a force of 2.0 eV/Å, net of any in the perfect cell, on an atom, so that state might gain up to some tenths of an eV by relaxing.", "The remaining notes are on the crystal's structure and ground state.", "The crystal's relaxation moved far from the starting structure.", "Its volume ends 6% smaller and its cell's b ends 8% shorter than in the measured structure from which it began. The calculation leaves out thermal and zero-point expansion."]}, "run_times": {"this_property": ["Our DFT code, r²SCAN DFPT permittivity and Born charges with their ground state (66 atoms, 24 k-points, further k-points of its own for the field's response): 64 s on 16 vCPUs (Intel Xeon).", "Our DFT code, RPA@r²SCAN dielectric matrix at one q-point with its ground state (66 atoms, 2 k-points, 2,684 empty bands, 100 eV screening cutoff): 6.2 min on 16 vCPUs (Intel Xeon).", "Our DFT code, DD-RSH-CAM single point (66 atoms, 18 k-points): 3.3 min on 32 vCPUs (Intel Xeon).", "Our DFT code, DD-RSH-CAM's screened stand-in single point with band energies (66 atoms, 18 k-points, bands at 2 k-points): 5.2 min on 32 vCPUs (Intel Xeon).", "Our DFT code, r²SCAN single point, 2 runs (66 atoms): 13 s (18 k-points) and 26 s (60 k-points) on 16 vCPUs (Intel Xeon).", "Our DFT code, r²SCAN single point with band energies, 4 runs (66 atoms): from 11 s (40 k-points, bands at 4 k-points) to 43 s (18 k-points, bands at 96 k-points) on 16 vCPUs, summing to 91 s.", "Our DFT code, HSE06 single point with band energies (66 atoms, 18 k-points, bands at 2 k-points): 4.5 min on 32 vCPUs (Intel Xeon).", "Our DFT code, r²SCAN DFPT Γ-point phonons, permittivity and Born charges with their ground state (66 atoms, 24 k-points, further k-points of its own for the field's response): 3.0 min on 16 vCPUs (AMD EPYC).", "pydefect, finite-size charge corrections, 6 runs: 3 to 4 s each on 4 vCPUs (AMD EPYC), summing to 21 s.", "Its runs, timed or not, include those on the perfect crystal, and the semilocal search for the defect's structures."]}}